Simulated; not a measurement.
{"formula": "Ti2SnO6", "space_group": "P-31m", "property": "large polarons", "method": {"name": "r²SCAN, by Fröhlich's model and Feynman's solution of it, from the band masses, the Born charges and the vibrations at Γ", "program": "dft", "known_error": "In our tests on six simple semiconductors and halides, the electrons' coupling lay within 20% of the value that follows from measurements in five (listed by Devreese, arXiv:cond-mat/0004497) and was half of it in CuCl (whose measured phonon we took from memory), and holes, edges of d or f bands and compounds of Pb, Bi or Po weren't tested."}, "notes": ["Spin–orbit coupling is left out. Where an edge is made of the levels of Sn, other than s levels, it can change that carrier's mass severalfold, and the other values change with the mass.", "Masses are in electron masses, at the polar phonons' energy from each band edge, and α is the Fröhlich coupling. The model leaves out short-range forces, which can trap a carrier whatever its α.", "Here k is in the reciprocal vectors of the cell that is given.", "The remaining notes are on the crystal's structure and ground state.", "The gap in r²SCAN is typically 20 to 30% too narrow, by our tests."], "caution": "Some of these results are doubtful; see the notes after them.", "structure": {"cell": {"a": 5.012, "c": 4.449}, "sites": [["Ti", "2c", "1/3", "2/3", 0], ["Sn", "1b", 0, 0, 0.5], ["O", "6k", 0.3435, 0, 0.2356]], "relaxed_in": "r²SCAN", "starting_structure": "a calculated one from the Alexandria database"}, "values": {"electron_frohlich_coupling": null, "electron_polaron_binding_meV": null, "electron_polaron_mass_m_e": null, "hole_frohlich_coupling": null, "hole_polaron_binding_meV": null, "hole_polaron_mass_m_e": null, "mean_longitudinal_polar_phonon_meV": null}, "ground_state": {"method": "r²SCAN", "program": "dft", "energy_above_hull_meV_per_atom": 45, "magnetic_order": "none"}, "notes_on_the_results": {"notes": ["A vibration at Γ is imaginary, at 28i cm⁻¹, so the crystal would distort. That vibration's kinetic energy is 100% Ti.", "ε∞ is 5.65. What follows is for the undistorted crystal, and leaves out any vibration that stays imaginary with the long wave's own field. By the others, 1/ε∞ − 1/ε₀, as a mean over directions, is 0.153. The longitudinal polar modes that screen most lie between 48 and 95 meV. Of all this, only ε∞ counts as a value.", "Electrons, at a point near k = (0.33, 0.33, 0.3): the conductivity mass is 0.89, and α uses ⟨√m⟩² = 0.89. Summed over the polar modes, α is 1.87, and with a mean phonon of 83 meV the length √(ħ/2mω) is 7.2 Å. The polaron is bound by 159 meV, and its mass is 1.3. None of these numbers for the electrons counts as a value, since the crystal would distort.", "Holes, at Γ: the conductivity mass is 1.7, and α uses ⟨√m⟩² = 2.8. Summed over the polar modes, α is 3.22, and with a mean phonon of 85 meV the length √(ħ/2mω) is 4.0 Å. The polaron is bound by 287 meV, and its mass is 16. With the band's anisotropy, the coupling is taken to add to the polaron's mass as α = 6.43 would in a round band. By direction and band, the masses run from about 0.46 to 8.7 or more, so one mass stands for them only roughly. The polaron's mass is unsure, since at so strong a coupling it rises steeply with any error in α, and the carrier may trap itself. None of these numbers for the holes counts as a value, since the crystal would distort."]}, "run_times": {"this_property": ["r²SCAN DFPT Γ-point phonons, permittivity and Born charges with their ground state (9 atoms, 150 k-points, further k-points of its own for the field's response): 42 s on 4 vCPUs (Intel Xeon 6975P-C).", "r²SCAN single point with band energies, 4 runs (9 atoms, 5×5×5 k-mesh): from 7 s (bands at 56 k-points) to 10 s (bands at 71 k-points) on 4 vCPUs (AMD EPYC), summing to 31 s.", "Together these used 4.9 vCPU-minutes."]}}